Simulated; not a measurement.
{"formula": "Cs3Rb2InI6", "space_group": "C2/m", "property": "orbital make-up of the electronic states", "method": {"name": "r²SCAN+rVV10, with Löwdin's projections of the states", "program": "our DFT code", "known_error": "In our tests on 61 crystals, our DFT code and VASP agreed within 0.05 eV on a centre and 1 point on a share nine times in ten, but another choice of orbitals often changes a share by 10 to 60% of itself, and typically moves a centre by 0.1 eV, or by 0.3 for an early metal's d and 0.7 for a metal's p."}, "notes": ["Our DFT code projects the states on free atoms' orbitals, made orthogonal by Löwdin's method, and our own script averages over energy, so counts and shares are approximate.", "A shell's centre is the mean energy of the middle 80% of its filled states, over all its element's atoms, and its marks are the means around their 10% and 90% points. Its count includes its share of the bonds, so a formally empty shell has one too.", "Energies are from the valence-band top, and states are counted down to −17 eV. A shell may have gaps between its marks, so its centre is a mean and needn't be a level. Weight in a distant band can pull a mark far out, and the centre too.", "The shares of the highest filled and the lowest empty state are means over any states that are degenerate with them. Those within 0.3 eV can differ, since a flatter band nearby can outweigh that state.", "The rest of the states lies in shells that aren't named, such as most elements' outer s, or in no orbital, as between the atoms. At the lowest empty state it is so large that the named shells are a poor description. Most metals' empty p shells aren't projected on, so their neighbours' counts and shares take in part of that weight.", "The empty d shell of Cs isn't projected on, so the other atoms' shares take in part of that weight.", "These states are calculated without spin–orbit coupling, which would split Cs 5p, I 5p, In 5p and Rb 4p.", "The remaining notes are on the crystal's structure and ground state.", "The gap of a halide in r²SCAN+rVV10 is typically 25 to 35% too narrow, by our tests."], "structure": {"cell": {"a": 9.063, "b": 15.702, "c": 9.118, "beta": 109.37}, "sites": [["Cs", "2a", 0, 0, 0], ["Cs", "4g", 0, 0.3311, 0], ["Rb", "4h", 0, 0.1659, 0.5], ["In", "2d", 0, 0.5, 0.5], ["I", "4i", 0.2528, 0, 0.7317], ["I", "8j", 0.2386, 0.3375, 0.729]], "relaxed_in": "r²SCAN+rVV10", "starting_structure": "a calculated one from the Alexandria database"}, "values": {"filled_shells": {"Cs 5p": {"electrons_per_atom": 6.0, "centre_eV": -7.82, "lower_mark_eV": -7.9, "upper_mark_eV": -7.8}, "Rb 4p": {"electrons_per_atom": 6.0, "centre_eV": -10.26, "lower_mark_eV": -10.4, "upper_mark_eV": -10.2}, "In 5s": {"electrons_per_atom": 2.0, "centre_eV": -2.41, "lower_mark_eV": -3.6, "upper_mark_eV": 0.0}, "In 5p": {"electrons_per_atom": 0.9, "centre_eV": null, "lower_mark_eV": null, "upper_mark_eV": -1.5}, "I 5p": {"electrons_per_atom": 5.7, "centre_eV": -1.37, "lower_mark_eV": -1.9, "upper_mark_eV": -1.0}}, "shares_within_0.3_eV_of_the_valence_band_top_percent": {"I 5p": 60, "In 5s": 35, "the rest": 4}, "shares_within_0.3_eV_of_the_conduction_band_bottom_percent": {"In 5p": 53, "I 5p": 8, "the rest": 39}, "shares_of_the_highest_filled_state_percent": {"I 5p": 62, "In 5s": 35, "the rest": 3}, "shares_of_the_lowest_empty_state_percent": {"In 5p": 50, "I 5p": 8, "the rest": 42}}, "ground_state": {"method": "r²SCAN+rVV10", "program": "our DFT code", "energy_above_hull_meV_per_atom": 40, "magnetic_order": "none"}, "notes_on_the_results": {"notes": ["Part of In 5p lies far down, among the s bands, which pull its lower mark down to −11.6 eV, and can pull its centre too, which comes out at −2.83 eV, so neither is given as a value.", "The highest energy at which Cs 5p holds most of the states is −7.70 eV, and the next band begins 4.05 eV above that. The highest energy at which Rb 4p holds most of the states is −10.15 eV, and the next band begins 2.20 eV above that."]}, "run_times": {"this_property": ["Our DFT code, r²SCAN+rVV10 single point with density of states (12 atoms, 48 k-points, 448-point k-mesh for the density of states): 97 s on 16 vCPUs (Intel Xeon)."]}}